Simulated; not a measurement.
{"title": "The residual resistivity of Cu (fcc) with Sb on sites of Cu, 12.0 for each 100 of all its sites", "composition, at.%": {"Cu": 88.0, "Sb": 12.0}, "the perfect crystal": "Cu (fcc), Fm-3m (225)", "series": ["The residual resistivity of Cu (fcc) with Sb on sites of Cu", "The residual resistivity of Cu (fcc) with defects, about 12 for each 100 of all the crystal's sites", "The residual resistivity of metals with Sb on sites of the host, about 12 for each 100 of all the crystal's sites"], "method": "The Kubo–Greenwood formula, summed by our own script on the levels and velocities of plane-wave PAW DFT in VASP 6.6.1, in r²SCAN, PBEsol and LDA, all on structures that PBEsol relaxed at 400 eV on 2×2×2 k-points. Each method has one self-consistent run on each cell, on 8 other inequivalent k-points, at 400 eV, with a Gaussian smearing of 0.1 eV and the PBE PAW datasets Cu and Sb. The runs have no spin, and no moments were tried. A periodic cell conducts perfectly by itself, so each one's conductivity, as a mean over directions, was summed with an added scattering rate η of 0.1 to 0.5 eV (a Lorentzian's half width), and fitted to 1/(ρ + aη) + cη. The result is the cells' mean ρ, and the extrapolation is our own. The atoms are at rest, so it leaves out phonons, as well as grain boundaries, surfaces, spin–orbit coupling and localisation beyond the cell.", "structures found by": "Three supercells of different shapes each had 208 Cu sites. In each, 25 random Cu atoms were replaced by Sb. Each cell was shaken and relaxed on the learned potential PET-MAD, and PBEsol then relaxed its atoms and its cell. The disorder is frozen in, and wasn't annealed. We didn't calculate whether the crystal would hold so much, or would hold it in this form, so a real film may instead have other defects, clusters or a second phase.", "our tests": "We compared about 680 of our results with about 3 defects for each 100 sites, in PBEsol, with the dilute limit by another method and program, which they needn't match exactly. In hosts with ample carriers, about 530 defects with no spin gave a median of 0.99 times that limit, with four fifths between 0.78 and 1.22 times, and all between 0.3 and 2.5. Another 70 weak scatterers, whose limit is under 5 µΩ·cm, gave 0.8 to 2.3 times, and 34 that were run with spin 0.2 to 1.9. In semimetals and other hosts with few carriers, 46 gave 0.1 to 3.3 times. That leaves out the cases that we call unresolved and ten whose guests lay in another place, and no larger amount was compared. The functionals share these errors, so their spread is no bound on them.", "lab check": "This method narrowly passed its lab check on crystals. r²SCAN (or PBEsol, for three with moments) was off by a factor of 1.32 on average, where our limit for passing is 1.35, against the measured residual resistivities of 21 crystals with 2 to 26% of vacancies or solutes. It gave 0.6 to 1.3 times the measured value, but 3.5 times for one nitride whose perfect crystal is unstable. It put in the right order all ten pairs that differ only in amount, and whose measured values differ by over 20%. None had interstitials or exchanged atoms, and none was of NiAl, TiN, Ru, Mo, Rh or Ir.", "doubts": ["Some of these results are doubtful; see the notes after them."], "results": {"r²SCAN": {"the residual resistivity, in µΩ·cm": 46.1, "the same from each cell alone, µΩ·cm": [44.6, 44.8, 48.9], "the same from η of 0.2 to 0.6 eV, µΩ·cm": 46.7, "the same for the perfect crystal, which should give zero, µΩ·cm": 0.0, "states at the Fermi level, per eV and atom": 0.28, "the perfect crystal's states there": 0.29}, "PBEsol": {"the residual resistivity, in µΩ·cm": 43.1, "the same from each cell alone, µΩ·cm": [42.2, 41.3, 45.9], "the same from η of 0.2 to 0.6 eV, µΩ·cm": 43.8, "the same for the perfect crystal, which should give zero, µΩ·cm": 0.0, "states at the Fermi level, per eV and atom": 0.3, "the perfect crystal's states there": 0.31}, "LDA": {"the residual resistivity, in µΩ·cm": 43.1, "the same from each cell alone, µΩ·cm": [42.1, 41.1, 45.9], "the same from η of 0.2 to 0.6 eV, µΩ·cm": 43.7, "the same for the perfect crystal, which should give zero, µΩ·cm": 0.0, "states at the Fermi level, per eV and atom": 0.3, "the perfect crystal's states there": 0.31}}, "the methods' range, as % of their mean": 7, "the resistivity over the number of defects for each 100 of all the sites, µΩ·cm": {"r²SCAN": 3.8, "PBEsol": 3.6, "LDA": 3.6}, "each element's rough share of the states at the Fermi level within the atoms' spheres, in r²SCAN, %": {"Cu": 89, "Sb": 11}, "the relaxed cells, in PBEsol": {"density, g/cm³": 9.16, "the perfect crystal's density, g/cm³": 9.37, "swelling over the perfect crystal with as many sites, % by volume (unsure by 0.5 points or more)": 13.6, "the largest principal strain of any cell against the perfect crystal, at equal volumes, % (unsure by up to 2 points)": 6.0, "rms move of the atoms from their sites, Å": 0.3, "shortest and typical distance from an atom of the first element to the nearest of the second, Å": {"Sb–Sb": [2.9, 3.1], "Sb–Cu": [2.44, 2.57], "Cu–Cu": [2.33, 2.48]}}, "the first cell": {"vectors, Å": [[3.697, -9.365, 9.335], [3.686, -7.434, -11.14], [12.871, 5.579, -0.013]], "atoms, Å": [["Cu", 16.41, -3.75, -9.23], ["Cu", 16.47, -5.67, -7.37], ["Cu", 16.5, -7.53, -5.54], ["Cu", 14.61, -11.1, -3.68], ["Cu", 16.51, -9.21, -3.67], ["Cu", 18.41, -7.45, -3.62], ["Cu", 16.49, -11.11, -1.92], ["Cu", 11.15, -5.67, -9.17], ["Cu", 13.03, -3.83, -9.14], ["Cu", 14.68, -1.87, -9.15], ["Cu", 5.63, -1.98, 3.75], ["Cu", 11.16, -7.56, -7.35], ["Cu", 13.02, -5.71, -7.33], ["Cu", 14.75, -3.77, -7.31], ["Cu", 9.3, -11.18, -5.59], ["Cu", 11.12, -9.37, -5.6], ["Cu", 12.92, -7.55, -5.57], ["Cu", 14.71, -5.68, -5.52], ["Cu", 16.38, -3.78, -5.44], ["Cu", 9.29, -12.99, -3.72], ["Cu", 11.06, -11.15, -3.75], ["Cu", 12.85, -9.33, -3.74], ["Cu", 14.68, -7.51, -3.77], ["Cu", 16.51, -5.66, -3.66], ["Cu", 9.16, -14.87, -1.82], ["Cu", 11.06, -13.01, -1.87], ["Cu", 12.75, -11.12, -1.9], ["Cu", 14.65, -9.23, -1.97], ["Cu", 16.55, -7.47, -1.79], ["Cu", 16.7, -9.21, 0.13], ["Cu", 18.42, -7.35, 0.06], ["Cu", 5.44, -7.29, -9.33], ["Cu", 9.14, -3.62, -9.32], ["Cu", 7.6, -7.6, -7.34], ["Cu", 9.36, -5.76, -7.25], ["Cu", 12.99, -1.84, -7.36], ["Cu", 14.72, -0.01, -7.42], ["Cu", 7.57, -9.39, -5.53], ["Cu", 9.35, -7.58, -5.56], ["Cu", 11.19, -5.76, -5.51], ["Cu", 13.02, -3.79, -5.49], ["Cu", 14.71, -1.88, -5.53], ["Cu", 7.53, -11.2, -3.73], ["Cu", 9.37, -9.33, -3.76], ["Cu", 11.12, -7.53, -3.72], ["Cu", 12.88, -5.68, -3.76], ["Cu", 14.66, -3.74, -3.66], ["Cu", 7.4, -12.89, -1.94], ["Cu", 9.35, -11.11, -1.94], ["Cu", 11.05, -9.29, -1.85], ["Cu", 12.82, -7.56, -1.85], ["Cu", 16.53, -3.75, -1.89], ["Cu", 7.33, -14.96, 0.19], ["Cu", 11.06, -11.11, 0.01], ["Cu", 12.75, -9.22, 0.0], ["Cu", 14.73, -7.56, 0.06], ["Cu", 16.59, -5.6, 0.04], ["Cu", 12.77, -11.23, 1.84], ["Cu", 14.89, -9.21, 1.97], ["Cu", 16.54, -7.38, 1.8], ["Cu", 3.59, -7.44, -7.41], ["Cu", 5.44, -5.52, -7.36], ["Cu", 7.34, -3.67, -7.34], ["Cu", 7.46, -5.6, -5.67], ["Cu", 9.22, -3.74, -5.59], ["Cu", 11.2, -1.89, -5.53], ["Cu", 12.92, -0.06, -5.58], ["Cu", 5.42, -9.34, -3.63], ["Cu", 7.55, -7.46, -3.76], ["Cu", 9.32, -5.74, -3.9], ["Cu", 11.19, -3.82, -3.79], ["Cu", 12.91, -1.92, -3.72], ["Cu", 14.61, -0.06, -3.68], ["Cu", 5.47, -11.2, -1.81], ["Cu", 9.35, -7.44, -1.87], ["Cu", 11.19, -5.74, -1.85], ["Cu", 12.82, -3.74, -1.83], ["Cu", 14.54, -1.9, -1.86], ["Cu", 7.26, -11.1, 0.09], ["Cu", 9.26, -9.3, 0.05], ["Cu", 11.03, -7.47, 0.05], ["Cu", 12.84, -5.67, 0.11], ["Cu", 14.59, -3.76, 0.09], ["Cu", 7.32, -13.04, 1.93], ["Cu", 9.17, -11.12, 1.91], ["Cu", 10.98, -9.33, 1.82], ["Cu", 12.93, -7.45, 1.81], ["Cu", 14.73, -5.63, 1.83], ["Cu", 16.52, -3.79, 1.85], ["Cu", 14.84, -7.41, 3.71], ["Cu", 16.5, -5.55, 3.63], ["Cu", 3.61, -5.59, -5.55], ["Cu", 5.45, -3.62, -5.62], ["Cu", 7.27, -1.83, -5.64], ["Cu", 3.51, -7.47, -3.62], ["Cu", 7.44, -3.68, -3.99], ["Cu", 9.39, -1.97, -3.8], ["Cu", 11.26, -0.03, -3.78], ["Cu", 12.87, 1.85, -3.68], ["Cu", 5.46, -7.43, -1.85], ["Cu", 7.4, -5.8, -1.7], ["Cu", 11.16, -1.92, -1.9], ["Cu", 12.86, -0.02, -1.85], ["Cu", 5.48, -9.33, 0.04], ["Cu", 7.42, -7.5, 0.12], ["Cu", 9.27, -5.74, 0.1], ["Cu", 11.15, -3.88, 0.08], ["Cu", 12.8, -1.95, 0.04], ["Cu", 14.49, -0.08, 0.03], ["Cu", 5.49, -11.1, 1.83], ["Cu", 7.33, -9.31, 1.84], ["Cu", 9.22, -7.48, 1.85], ["Cu", 11.08, -5.63, 1.89], ["Cu", 12.87, -3.78, 1.89], ["Cu", 14.62, -1.87, 1.9], ["Cu", 7.31, -11.12, 3.65], ["Cu", 9.12, -9.33, 3.55], ["Cu", 11.07, -7.45, 3.54], ["Cu", 13.0, -5.63, 3.61], ["Cu", 14.75, -3.72, 3.55], ["Cu", 13.02, -7.39, 5.5], ["Cu", 14.82, -5.67, 5.53], ["Cu", 3.6, -3.63, -3.62], ["Cu", 5.28, -1.73, -3.96], ["Cu", 10.91, -9.23, 5.33], ["Cu", 3.4, -5.58, -1.84], ["Cu", 11.23, 1.95, -1.92], ["Cu", 13.0, 3.73, -1.8], ["Cu", 5.63, -5.78, 0.22], ["Cu", 7.47, -3.97, 0.22], ["Cu", 11.19, -0.02, 0.09], ["Cu", 12.9, 1.81, 0.04], ["Cu", 5.51, -7.52, 1.92], ["Cu", 7.4, -5.7, 1.94], ["Cu", 9.25, -3.91, 2.0], ["Cu", 11.16, -1.94, 2.03], ["Cu", 12.81, -0.11, 1.93], ["Cu", 5.52, -9.32, 3.61], ["Cu", 7.24, -7.51, 3.59], ["Cu", 9.14, -5.66, 3.68], ["Cu", 11.04, -3.74, 3.69], ["Cu", 12.93, -1.82, 3.71], ["Cu", 14.74, -0.08, 3.69], ["Cu", 5.51, -11.3, 5.71], ["Cu", 7.07, -9.48, 5.59], ["Cu", 14.86, -1.64, 5.6], ["Cu", 10.91, -7.73, 7.39], ["Cu", 13.01, -5.63, 7.38], ["Cu", 14.85, -3.72, 7.48], ["Cu", 1.73, -3.74, -1.78], ["Cu", 3.47, -1.85, -1.75], ["Cu", 5.15, -0.01, -1.87], ["Cu", 3.26, -3.78, 0.26], ["Cu", 5.6, -1.52, 0.07], ["Cu", 7.41, 0.09, 0.12], ["Cu", 9.31, 1.73, 0.19], ["Cu", 3.67, -5.58, 1.94], ["Cu", 5.56, -3.81, 1.83], ["Cu", 7.31, -1.97, 1.96], ["Cu", 9.26, -0.01, 2.04], ["Cu", 11.09, 1.71, 1.99], ["Cu", 3.69, -7.41, 3.68], ["Cu", 5.55, -5.61, 3.67], ["Cu", 7.38, -3.8, 3.69], ["Cu", 9.22, -1.96, 3.73], ["Cu", 11.06, -0.11, 3.8], ["Cu", 5.6, -7.37, 5.54], ["Cu", 7.29, -5.52, 5.53], ["Cu", 9.14, -3.72, 5.55], ["Cu", 10.97, -1.89, 5.58], ["Cu", 5.55, -9.33, 7.6], ["Cu", 7.19, -7.45, 7.56], ["Cu", 9.01, -5.58, 7.44], ["Cu", 1.78, -1.84, 0.16], ["Cu", 3.55, -0.03, 0.03], ["Cu", 5.44, 1.71, -0.09], ["Cu", 14.48, 1.58, 1.88], ["Cu", 3.99, -1.88, 1.76], ["Cu", 5.75, -0.07, 2.02], ["Cu", 3.83, -3.8, 3.65], ["Cu", 3.87, -5.58, 5.54], ["Cu", 3.84, -7.33, 7.42], ["Cu", 3.79, -7.4, -11.1], ["Sb", 14.7, -13.28, -1.93], ["Sb", 18.49, -9.3, -1.79], ["Sb", 14.72, -10.85, 0.01], ["Sb", 7.55, -5.7, -9.16], ["Sb", 5.66, -9.36, -7.89], ["Sb", 11.11, -3.82, -7.3], ["Sb", 5.55, -11.28, -5.48], ["Sb", 14.65, -5.65, -1.78], ["Sb", 9.09, -12.9, 0.02], ["Sb", 5.52, -7.54, -5.56], ["Sb", 7.39, -9.28, -1.86], ["Sb", 12.96, -9.37, 3.69], ["Sb", 5.54, -5.42, -3.59], ["Sb", 9.29, -4.02, -1.98], ["Sb", 16.67, -3.72, 5.58], ["Sb", 18.33, -7.45, 3.74], ["Sb", 5.23, -3.72, -1.19], ["Sb", 7.1, -1.69, -2.17], ["Sb", 9.41, 0.17, -1.97], ["Sb", 3.59, -7.46, 0.02], ["Sb", 9.31, -1.95, 0.33], ["Sb", 8.83, -7.63, 5.55], ["Sb", 11.04, -5.67, 5.56], ["Sb", 13.08, -3.55, 5.58], ["Sb", 11.05, 3.74, 0.0]]}, "notes_on_the_results": {"doubts": ["In the relaxation up to 25% of a cell's atoms on sites moved by over 0.6 Å, so the lattice has partly rebuilt itself, and the name says only how it began.", "A cell changed its shape by 6%, which a film's surroundings might not allow."]}, "run_times": ["relaxations with the learned potential PET-MAD, and not DFT, 4 runs (208 atoms): 42 to 207 s each on 4 vCPUs (AMD EPYC).", "PBEsol relaxation, in VASP, 4 runs (208 atoms): 903 to 8,235 s each on 32 vCPUs (AMD EPYC, Intel Xeon).", "r²SCAN single point with optical matrix elements, in VASP, 6 runs (208 atoms): 2,275 to 14,053 s each on 32 vCPUs (AMD EPYC, Intel Xeon).", "PBEsol single point with optical matrix elements, in VASP, 6 runs (208 atoms): 2,152 to 4,747 s each on 32 vCPUs (AMD EPYC, Intel Xeon).", "LDA single point with optical matrix elements, in VASP, 6 runs (208 atoms): 2,284 to 4,221 s each on 32 vCPUs (AMD EPYC, Intel Xeon)."]}